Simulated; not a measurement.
{"layers_of": "CH3C", "formula": "C2H3", "series": "Only the coverage changes.", "face": "CoSi(100)", "about": "Part of a network of reactions for the thermal atomic layer deposition of CoSi on itself. The slab was cut from the crystal at rev-vdW-DF2's lattice (a = 4.419 Å), and is 7.5 Å thick, with its lowest 50% of atoms held and Co and Si outermost. In rev-vdW-DF2 it had the lowest surface energy, by only 1 to 3%, of 29 endings of 6 low-index faces that aren't polar, each in its smallest cell, at chemical potentials midway between those of the film's equilibria with its two neighbouring solids. In rev-vdW-DF2's tests of this slab with Cl, CO and an adatom, a finer k-mesh than the energies' moved an energy of adsorption by up to 0.008 eV (0.5%), a wider cell (where the site was the same) by 0.005 eV (0.3%), and more held layers by 0.01 eV (0.7%), where the percentages are of those energies' mean size. The clean slab has no moment in rev-vdW-DF2, but r²SCAN+rVV10 has a magnetic state that is 20 meV an atom lower, which isn't used.", "method": "Plane-wave PAW DFT in our DFT code. rev-vdW-DF2 made the structures and vibrations, from starts that learned potentials proposed, and r²SCAN+rVV10, optB88-vdW and RPBE are single points on those structures. optB88-vdW is close kin to rev-vdW-DF2, so their agreement shows little. RPBE has no dispersion, so it binds large fragments too weakly, to the slab and to each other. A star marks what is adsorbed. Energies are electronic, with no zero-point energy unless they say so. PET-MAD ran with D3 dispersion. The slab is Co48Si48, with its lowest 48 atoms held, in a cell of 1.17 nm² by 25 Å, with a dipole correction. Its k-mesh is 2×2 shifted for structures and 3×3 for energies, which are extrapolated from a Gaussian smearing of 0.2 eV. Each energy had a search for lower electronic states. rev-vdW-DF2's also tested for a magnet, and the other methods have spin only where it found one. Each layer is the lowest that was found with every copy whole and touching the slab, and with no atom of the slab over about 1.8 Å from its site. It has to repeat with the cell, so an order that doesn't fit is missed. Copies may not come within bonding distance, of about 1.25 single bonds, except by metal, Si or B atoms, or as bare P. Nothing here tests a layer against breaking up, or against a compound of the film.", "known_errors": ["Against 9 binding energies of H, O and small molecules on Ru, Rh and Ir, derived from measurements, the mean absolute error was 0.33 eV (29% of the mean size) in rev-vdW-DF2, 0.49 (43%) in r²SCAN+rVV10, 0.33 (29%) in optB88-vdW and 0.29 (25%) in RPBE. In rev-vdW-DF2, all of them were too strong. RPBE's error is mostly that of NH₃ and two alkanes, which it binds too weakly or not at all. In rev-vdW-DF2, 7 differences between them of over 0.2 eV (0.61 on average) were 25% off, and 100% had the right sign. So rev-vdW-DF2 missed our pass mark (0.2 eV and 25%, with differences under 50% off and 85% right in sign). Trends between faces are barely tested. No measured case had a halogen, a precursor or a large ligand, or was on Mo or a compound.", "Against the 7 densest layers seen in vacuum on Ru and Rh, the mean absolute error was 0.10 of a layer (17% of the mean size) in rev-vdW-DF2, 0.14 (23%) in r²SCAN+rVV10, 0.10 (17%) in optB88-vdW and 0.08 (14%) in RPBE. Ours end where one more molecule binds by under 30 kT, partly at assumed temperatures, and Cl's and Br's were 56% and 31% too dense in rev-vdW-DF2, though slow sticking may limit the measured ones. Against 2 measured falls of binding with coverage on Ru, the mean absolute error was 0.18 eV (41% of the mean size) in rev-vdW-DF2, 0.15 (34%) in r²SCAN+rVV10, 0.18 (40%) in optB88-vdW and 0.07 (16%) in RPBE. So rev-vdW-DF2 met our pass mark (20% in the layers, and 0.2 eV and 50% in the falls). No measured case was of a large ligand, or on Mo or a compound.", "For 42 random fragments and faces, a search twice as long from another seed differed by 0.010 eV a copy on average over 216 counts (4% of their mean change with coverage), and 0.24 at worst, where no atom of the slab had moved by over 0.8 Å. Where one had, it was 0.037 eV a copy on average over 69 counts (11% of their mean change with coverage), and 0.23 at worst.", "In 54 random cases with no spin in the narrower cells, VASP's r²SCAN+rVV10 gave the changes in a copy's mean energy with coverage within 0.011 eV of this program's on average (2.4% of their mean size), and 0.05 eV at worst."], "search": "At each count the learned potential PET-MAD began 64 to 112 relaxations, of ordered and random arrangements and of changes to the lowest. Another learned potential also ranked the lowest, with short anneals. DFT relaxed up to 4 of each count, and a lower one may exist.", "reaction": "2 CH4(g) → CH3C* + 2.5 H2(g)", "how_to_read": "A further copy's energy is the mean for those added since the row before. Structures have z from the clean slab's highest atom, and leave out H. Distances between copies leave out H. Only the last listed copy vibrates, with everything else still, and it needn't be a typical one.", "clean_face_in_rev-vdW-DF2": {"sides_Å": [[12.5, 0.0], [-3.12, 9.37]], "repeats_of_its_smallest_cell": 6, "work_function_eV": 4.79, "highest_atoms_Å": "Si 7.82 3.70 -2.17; Si 10.94 0.57 -2.17; Si 1.57 3.70 -2.17; Si 4.69 0.57 -2.17; Si 4.69 6.82 -2.17; Si -1.56 6.82 -2.17; Co 5.61 4.66 -2.16; Co 8.74 1.54 -2.16; Co -0.64 4.66 -2.16; Co 2.48 1.54 -2.16; Co 2.48 7.79 -2.16; Co 8.73 7.79 -2.16; Co 4.73 2.49 -0.87; Co 4.74 8.74 -0.87; Co 10.98 2.49 -0.86; Co -1.52 8.74 -0.87; Co 1.61 5.62 -0.87; Co 7.86 5.61 -0.87; Si 6.86 1.55 -0.64; Si 6.86 7.79 -0.64; Si 0.61 1.55 -0.64; Si 0.61 7.80 -0.64; Si 3.73 4.67 -0.64; Si 9.98 4.67 -0.64; Si 6.35 4.07 0.00; Si 9.47 0.95 0.00; Si 0.10 4.08 0.00; Si 3.22 0.95 0.00; Si 3.22 7.20 0.00; Si 9.47 7.20 0.00; Co 8.46 3.07 -0.07; Co 8.46 9.32 -0.07; Co 2.21 3.08 -0.07; Co 2.21 9.33 -0.07; Co 5.34 6.20 -0.07; Co -0.91 6.20 -0.07"}, "layers": [{"copies": 1, "per_nm²": 0.9, "each_further_copy_eV": {"rev-vdW-DF2": 1.81, "r²SCAN+rVV10": 1.88, "optB88-vdW": 1.8, "RPBE": 2.6, "range": "0.80 eV, 40% of their mean size (0.08 eV without RPBE)", "signs": "agree"}, "in_rev-vdW-DF2": {"copies_by_their_bonds": {"C to 2 Co and 2 Si": 1}, "bonds_to_the_slab_Å": {"C–Co": "2.15 to 2.26", "C–Si": "1.82 to 1.91"}, "mean_bader_charge_e": -1.52, "work_function_eV": 4.58, "largest_move_of_a_slab_atom_Å": 0.32, "the_last_copy's_wavenumbers_cm-1": "120 159 178 321 383 618 987 1018 1079 1347 1412 1419 2896 2953 2978", "structure_Å": "C 0.22 8.91 0.66; C 0.05 8.44 2.10"}}, {"copies": 3, "per_nm²": 2.6, "each_further_copy_eV": {"rev-vdW-DF2": 1.74, "r²SCAN+rVV10": 1.79, "optB88-vdW": 1.72, "RPBE": 2.52, "range": "0.80 eV, 41% of their mean size (0.07 eV without RPBE)", "signs": "agree"}, "mean_of_all_copies_eV": {"rev-vdW-DF2": 1.76, "r²SCAN+rVV10": 1.82, "optB88-vdW": 1.75, "RPBE": 2.54}, "in_rev-vdW-DF2": {"copies_by_their_bonds": {"C to 2 Co and 2 Si": 3}, "bonds_to_the_slab_Å": {"C–Co": "2.13 to 2.23", "C–Si": "1.82 to 1.93"}, "to_the_nearest_other_copy_Å": "4.17", "mean_bader_charge_e": -1.52, "work_function_eV": 4.27, "moment_of_the_cell_μB": 1.14, "largest_move_of_a_slab_atom_Å": 0.35, "the_last_copy's_wavenumbers_cm-1": "139 171 186 337 383 616 989 1018 1085 1345 1412 1419 2874 2937 2964", "structure_Å": "C 9.55 5.80 0.67; C 9.35 5.30 2.09; C 0.17 8.93 0.67; C -0.02 8.42 2.09; C 6.42 2.68 0.67; C 6.22 2.17 2.08"}}, {"copies": 5, "per_nm²": 4.3, "each_further_copy_eV": {"rev-vdW-DF2": 2.05, "r²SCAN+rVV10": 2.19, "optB88-vdW": 2.06, "RPBE": 2.9, "range": "0.85 eV, 37% of their mean size (0.14 eV without RPBE)", "signs": "agree"}, "mean_of_all_copies_eV": {"rev-vdW-DF2": 1.88, "r²SCAN+rVV10": 1.97, "optB88-vdW": 1.87, "RPBE": 2.69}, "in_rev-vdW-DF2": {"copies_by_their_bonds": {"C to 2 Co and 2 Si": 5}, "bonds_to_the_slab_Å": {"C–Co": "2.13 to 2.25", "C–Si": "1.81 to 1.93"}, "to_the_nearest_other_copy_Å": "4.13 to 4.23", "mean_bader_charge_e": -1.52, "work_function_eV": 3.98, "moment_of_the_cell_μB": 0.44, "largest_move_of_a_slab_atom_Å": 0.37, "the_last_copy's_wavenumbers_cm-1": "132 165 184 328 384 592 992 1018 1086 1343 1416 1419 2894 2947 2965", "structure_Å": "C 0.18 8.93 0.68; C 0.01 8.44 2.11; C 9.49 5.80 0.68; C 9.31 5.30 2.11; C 6.35 2.70 0.67; C 6.15 2.19 2.10; C 0.12 2.67 0.67; C -0.04 2.18 2.11; C 6.37 8.90 0.68; C 6.21 8.44 2.11"}}, {"copies": 6, "per_nm²": 5.1, "each_further_copy_eV": {"rev-vdW-DF2": 1.99, "r²SCAN+rVV10": 2.09, "optB88-vdW": 1.99, "RPBE": 2.94, "range": "0.95 eV, 42% of their mean size (0.10 eV without RPBE)", "signs": "agree"}, "mean_of_all_copies_eV": {"rev-vdW-DF2": 1.9, "r²SCAN+rVV10": 1.99, "optB88-vdW": 1.89, "RPBE": 2.73}, "in_rev-vdW-DF2": {"copies_by_their_bonds": {"C to 2 Co and 2 Si": 6}, "bonds_to_the_slab_Å": {"C–Co": "2.16 to 2.22", "C–Si": "1.81 to 1.92"}, "to_the_nearest_other_copy_Å": "4.20", "mean_bader_charge_e": -1.52, "work_function_eV": 3.88, "largest_move_of_a_slab_atom_Å": 0.34, "the_last_copy's_wavenumbers_cm-1": "142 172 184 338 386 598 994 1019 1091 1343 1416 1419 2884 2938 2958", "structure_Å": "C 3.23 5.80 0.69; C 3.05 5.31 2.11; C 0.11 8.93 0.69; C -0.07 8.44 2.11; C 9.48 5.80 0.69; C 9.30 5.31 2.11; C 6.36 2.68 0.69; C 6.18 2.19 2.11; C 0.11 2.68 0.69; C -0.07 2.19 2.11; C 6.36 8.93 0.69; C 6.18 8.44 2.11"}}, {"copies": 7, "per_nm²": 6.0, "each_further_copy_eV": {"rev-vdW-DF2": 3.24, "r²SCAN+rVV10": 3.57, "optB88-vdW": 3.31, "RPBE": 3.91, "range": "0.67 eV, 19% of their mean size (0.33 eV without RPBE)", "signs": "agree"}, "mean_of_all_copies_eV": {"rev-vdW-DF2": 2.09, "r²SCAN+rVV10": 2.22, "optB88-vdW": 2.09, "RPBE": 2.9}, "in_rev-vdW-DF2": {"copies_by_their_bonds": {"C to 2 Co and 1 Si": 4, "C to 2 Co and 2 Si": 3}, "bonds_to_the_slab_Å": {"C–Co": "1.87 to 2.23", "C–Si": "1.81 to 1.94"}, "to_the_nearest_other_copy_Å": "2.98 to 4.02", "mean_bader_charge_e": -1.21, "work_function_eV": 3.74, "largest_move_of_a_slab_atom_Å": 0.49, "the_last_copy_is_bonded": "C to 2 Co and 2 Si", "the_last_copy's_wavenumbers_cm-1": "160 174 187 344 386 617 992 1015 1085 1339 1412 1417 2894 2948 2954", "structure_Å": "C 6.37 8.80 0.64; C 6.14 8.43 2.10; C 7.57 4.53 1.03; C 7.85 5.04 2.41; C -1.81 7.70 1.02; C -1.46 8.04 2.43; C 9.79 2.55 1.11; C 9.97 2.61 2.58; C 4.44 1.41 1.02; C 4.82 1.78 2.42; C 0.30 2.74 0.72; C 0.50 2.27 2.16; C 3.25 5.83 0.67; C 3.04 5.37 2.10"}}, {"copies": 8, "per_nm²": 6.8, "each_further_copy_eV": {"rev-vdW-DF2": 3.02, "r²SCAN+rVV10": 3.17, "optB88-vdW": 3.04, "RPBE": 3.98, "range": "0.96 eV, 29% of their mean size (0.15 eV without RPBE)", "signs": "agree"}, "mean_of_all_copies_eV": {"rev-vdW-DF2": 2.2, "r²SCAN+rVV10": 2.33, "optB88-vdW": 2.21, "RPBE": 3.03}, "in_rev-vdW-DF2": {"copies_by_their_bonds": {"C to 2 Co and 1 Si": 5, "C to 2 Co and 2 Si": 3}, "bonds_to_the_slab_Å": {"C–Co": "1.87 to 2.25", "C–Si": "1.80 to 1.94"}, "to_the_nearest_other_copy_Å": "2.98 to 3.74", "mean_bader_charge_e": -1.2, "work_function_eV": 3.67, "largest_move_of_a_slab_atom_Å": 0.45, "the_last_copy_is_bonded": "C to 2 Co and 1 Si", "the_last_copy's_wavenumbers_cm-1": "146 225 296 338 438 451 957 972 1149 1330 1408 1419 2905 2965 2978", "structure_Å": "C 6.55 8.79 0.67; C 6.69 8.41 2.13; C 7.53 4.61 1.01; C 7.70 5.06 2.42; C -1.84 7.72 1.01; C -1.48 8.07 2.41; C 9.73 2.57 1.17; C 10.00 2.85 2.60; C 4.42 1.47 1.01; C 4.69 1.99 2.38; C 0.28 2.74 0.71; C 0.45 2.23 2.14; C 3.27 5.67 0.66; C 3.04 5.32 2.12; C 3.46 8.79 1.12; C 3.68 8.94 2.59"}}, {"copies": 9, "per_nm²": 7.7, "each_further_copy_eV": {"rev-vdW-DF2": 2.95, "r²SCAN+rVV10": 3.11, "optB88-vdW": 2.95, "RPBE": 3.94, "range": "0.99 eV, 31% of their mean size (0.16 eV without RPBE)", "signs": "agree"}, "mean_of_all_copies_eV": {"rev-vdW-DF2": 2.29, "r²SCAN+rVV10": 2.42, "optB88-vdW": 2.29, "RPBE": 3.13}, "in_rev-vdW-DF2": {"copies_by_their_bonds": {"C to 2 Co and 1 Si": 6, "C to 2 Co and 2 Si": 3}, "bonds_to_the_slab_Å": {"C–Co": "1.89 to 2.20", "C–Si": "1.80 to 1.88"}, "to_the_nearest_other_copy_Å": "3.00 to 3.09", "mean_bader_charge_e": -1.19, "work_function_eV": 3.62, "largest_move_of_a_slab_atom_Å": 0.44, "the_last_copy_is_bonded": "C to 2 Co and 1 Si", "the_last_copy's_wavenumbers_cm-1": "141 211 283 347 439 485 955 984 1166 1331 1410 1425 2903 2961 2982", "structure_Å": "C 6.54 8.80 0.67; C 6.69 8.40 2.13; C 7.50 4.64 0.99; C 7.68 5.10 2.40; C -1.87 7.76 0.99; C -1.69 8.22 2.40; C 9.69 2.59 1.18; C 9.98 2.89 2.61; C 4.38 1.51 0.99; C 4.56 1.97 2.40; C 0.29 2.55 0.67; C 0.44 2.14 2.13; C 3.42 5.68 0.67; C 3.56 5.27 2.13; C 3.44 8.84 1.18; C 3.73 9.14 2.61; C 0.32 5.71 1.18; C 0.60 6.01 2.61"}}, {"copies": 10, "per_nm²": 8.5, "mean_of_all_copies_eV": {"rev-vdW-DF2": 2.39, "r²SCAN+rVV10": 2.55, "optB88-vdW": 2.38, "RPBE": 3.29}, "in_rev-vdW-DF2": {"copies_by_their_bonds": {"C to 2 Co and 2 Si": 5, "C to 2 Co and 1 Si": 2, "C to 1 Co and 2 Si": 2, "C to 3 Co and 1 Si": 1}, "bonds_to_the_slab_Å": {"C–Co": "1.83 to 2.34", "C–Si": "1.81 to 2.14"}, "to_the_nearest_other_copy_Å": "2.88 to 3.31", "mean_bader_charge_e": -1.25, "work_function_eV": 3.61, "largest_move_of_a_slab_atom_Å": 1.43, "the_last_copy_is_bonded": "C to 2 Co and 1 Si", "the_last_copy's_wavenumbers_cm-1": "234 263 302 363 382 471 947 965 1105 1327 1401 1406 2919 2969 2988", "structure_Å": "C 1.14 3.95 1.11; C 1.20 3.97 2.61; C 3.44 6.04 0.72; C 3.92 5.72 2.12; C 1.04 0.39 0.66; C 1.08 0.40 2.17; C 6.92 0.08 0.74; C 7.26 0.27 2.21; C 4.08 1.79 0.87; C 4.33 2.05 2.33; C 10.39 3.19 0.92; C 10.52 2.64 2.35; C 7.22 9.12 1.01; C 7.08 8.43 2.33; C 7.69 4.44 1.08; C 7.51 4.62 2.59; C 10.23 6.36 1.63; C 10.46 6.50 3.11; C 0.59 6.77 0.95; C 0.89 7.31 2.31"}}, {"copies": 11, "per_nm²": 9.4, "mean_of_all_copies_eV": {"rev-vdW-DF2": 2.53, "r²SCAN+rVV10": 2.71, "optB88-vdW": 2.51, "RPBE": 3.45}, "in_rev-vdW-DF2": {"copies_by_their_bonds": {"C to 2 Co and 2 Si": 5, "C to 1 Co and 2 Si": 3, "C to 2 Co and 1 Si": 3}, "bonds_to_the_slab_Å": {"C–Co": "1.85 to 2.16", "C–Si": "1.83 to 2.13"}, "to_the_nearest_other_copy_Å": "2.93 to 3.20", "mean_bader_charge_e": -1.26, "work_function_eV": 3.69, "largest_move_of_a_slab_atom_Å": 1.24, "the_last_copy_is_bonded": "C to 2 Co and 2 Si", "the_last_copy's_wavenumbers_cm-1": "152 234 317 358 398 617 978 1023 1042 1334 1410 1444 2926 2998 3031", "structure_Å": "C 7.23 2.95 1.42; C 7.58 2.99 2.89; C 7.33 9.14 1.32; C 7.64 8.98 2.79; C 3.49 5.95 0.74; C 3.71 5.58 2.19; C 0.65 6.75 0.93; C 0.94 7.29 2.29; C 4.15 1.72 0.87; C 4.33 1.95 2.34; C 6.80 5.99 0.97; C 6.98 5.96 2.46; C 10.44 3.15 0.87; C 10.69 2.70 2.30; C 1.04 0.34 0.65; C 1.29 0.29 2.14; C -2.25 6.28 1.62; C -1.92 6.34 3.09; C 1.15 3.88 1.10; C 1.21 3.82 2.60; C 3.84 9.17 0.90; C 4.24 9.05 2.36"}}, {"copies": 12, "per_nm²": 10.2, "mean_of_all_copies_eV": {"rev-vdW-DF2": 2.6, "r²SCAN+rVV10": 2.73, "optB88-vdW": 2.58, "RPBE": 3.56}, "in_rev-vdW-DF2": {"copies_by_their_bonds": {"C to 2 Co and 2 Si": 6, "C to 2 Co and 3 Si": 2, "C to 1 Co and 2 Si": 2, "C to 3 Co and 1 Si": 2}, "bonds_to_the_slab_Å": {"C–Co": "1.94 to 2.27", "C–Si": "1.83 to 2.20"}, "to_the_nearest_other_copy_Å": "2.93 to 3.05", "mean_bader_charge_e": -1.44, "work_function_eV": 3.56, "largest_move_of_a_slab_atom_Å": 1.36, "the_last_copy_is_bonded": "C to 1 Co and 2 Si", "the_last_copy's_wavenumbers_cm-1": "244 282 324 387 493 609 981 1018 1104 1364 1435 1441 2909 2935 2975", "structure_Å": "C 0.44 8.91 0.62; C 0.44 8.31 2.00; C 9.94 5.78 0.63; C 9.90 5.51 2.12; C 3.66 8.84 1.12; C 3.75 8.75 2.64; C -2.59 8.84 1.12; C -2.50 8.75 2.64; C 5.43 2.05 0.80; C 5.20 2.29 2.31; C 8.49 2.07 1.74; C 8.57 2.25 3.24; C 7.08 4.88 0.89; C 7.00 5.02 2.40; C 6.69 8.91 0.62; C 6.70 8.30 2.00; C 0.83 4.88 0.89; C 0.75 5.02 2.40; C 3.70 5.78 0.63; C 3.65 5.50 2.12; C 11.68 2.05 0.80; C 11.45 2.30 2.31; C 2.24 2.07 1.74; C 2.32 2.25 3.24"}}], "denser_layers": "With 13 copies PET-MAD's relaxations left no such layer: two copies came within bonding distance (32 starts). DFT didn't try that count. So the last row is where the search ended, and a real layer may saturate before or after it.", "unevenness": "In rev-vdW-DF2 these counts lie above patches of a thinner and a denser layer: 11 (0.27 eV a cell). Either the copies gather into islands, or the denser layer rebuilds the face, or the cell or the search missed a lower arrangement.", "whether_the_methods_agree_on_further_copies": {"margin_eV": 0.05, "on_each_member's_sign": {"agree": 7, "disagree": 0}, "on_each_pair's_order": {"agree": 17, "disagree": 1, "too_close_to_tell": 3}}, "doubts": ["Some of these results are doubtful; see the notes after them."], "notes_on_the_results": {"doubts": ["The layer of 3 has a moment, but r²SCAN+rVV10 would make the whole slab a magnet. So that method ran without spin, and its energy includes rev-vdW-DF2's change with spin, of -0.02 eV.", "The layer of 5 has a moment, but r²SCAN+rVV10 would make the whole slab a magnet. So that method ran without spin, and its energy includes rev-vdW-DF2's change with spin, of -0.01 eV.", "With 10, 11, 12 in the cell, atoms of the slab move by up to 1.4 Å, which the listed structures don't show. So those energies include a lifting of atoms or a rebuilding of the face, which wasn't searched for itself. They can lie several eV a cell above the lowest, so no further copy's energy is listed between such a row and the next."]}, "run_times": ["a search for a fragment's layers with the learned potential PET-MAD (186 atoms): 5,287 s on 16 vCPUs (AMD EPYC).", "anneals by molecular dynamics, and relaxations with a learned potential, and not DFT, 10 runs (101 to 156 atoms): 106 to 125 s each on one shared H100.", "relaxations with a learned potential, and not DFT, 10 runs (101 to 156 atoms): 2 to 3 s each on one shared H100.", "rev-vdW-DF2 relaxation of a slab in our DFT code, 39 runs (96 to 156 atoms): 26 to 417 s each on 16 vCPUs (AMD EPYC, Intel Xeon).", "rev-vdW-DF2 single point on a slab in our DFT code, with a search for lower electronic states, 14 runs (96 to 156 atoms): 18 to 1,164 s each on 16 vCPUs (AMD EPYC).", "r²SCAN+rVV10 single point on a slab in our DFT code, with a search for lower electronic states, 11 runs (96 to 156 atoms): 173 to 251 s each on 16 vCPUs (AMD EPYC).", "optB88-vdW single point on a slab in our DFT code, with a search for lower electronic states, 9 runs (96 to 156 atoms): 42 to 84 s each on 16 vCPUs (AMD EPYC).", "RPBE single point on a slab in our DFT code, with a search for lower electronic states, 9 runs (96 to 156 atoms): 36 to 73 s each on 16 vCPUs (AMD EPYC).", "rev-vdW-DF2 force constants of an adsorbate by finite differences in our DFT code, 10 runs (101 to 156 atoms): 522 to 800 s each on 16 vCPUs (AMD EPYC).", "optB88-vdW single point on a slab in our DFT code, with a search for lower electronic states, 2 runs (111 to 121 atoms): 283 to 425 s each on 32 vCPUs (AMD EPYC).", "RPBE single point on a slab in our DFT code, with a search for lower electronic states, 2 runs (111 to 121 atoms): 511 to 816 s each on 32 vCPUs (AMD EPYC)."]}